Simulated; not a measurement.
{"formula": "ScCr2GeS6", "space_group": "R3", "property": "electric field gradients and quadrupole couplings", "method": {"name": "r²SCAN", "program": "dft", "known_error": "In our tests on 74 crystals, none a known magnet or with a U, 83 quadrupole couplings lay typically 10% from the measured ones, but small ones can be far off, and in four salts with nearly degenerate d orbitals Fe's Mössbauer splittings were mostly 1.6 to 3 times too large."}, "notes": ["The gradients are for atoms at rest. Vzz is the tensor's principal value of largest size. A coupling is the size of eQVzz/h, for the isotope's tabulated quadrupole moment Q (Stone, IAEA, INDC(NDS)-0833, 2021). A site's number counts its element's sites in the structure's order.", "The gradients are those of the magnetic state, whose order, uneven filling of the orbitals or slight distortion can give a site a gradient or an asymmetry that the structure's symmetry forbids. Where it makes a site's atoms differ, the largest is given. An NQR line leaves out the hyperfine field of that order, which would split it.", "The remaining notes are on the crystal's structure and ground state.", "Without a U, r²SCAN can turn an insulating sulfide or selenide with moments into a metal, as r²SCAN did GaV₄S₈ in our tests, though most such metals had no gap in HSE06 either.", "r²SCAN can give a metal moments that are too large, or that the real one lacks, and can choose the wrong order."], "structure": {"cell": {"a": 6.211, "c": 16.659}, "sites": [["Sc", "3a", 0, 0, 0], ["Cr", "3a", 0, 0, 0.1944], ["Cr", "3a", 0, 0, 0.697], ["Ge", "3a", 0, 0, 0.5017], ["S", "9b", 0.0353, 0.3487, 0.7696], ["S", "9b", 0.044, 0.6922, 0.2666]], "relaxed_in": "r²SCAN", "starting_structure": "a calculated one from the Alexandria database"}, "values": {"sites": {"Sc": {"Vzz_1e21_V_per_m2": 0.51, "asymmetry": 0.0, "Vzz_axis": "along c", "isotope": "45Sc", "quadrupole_coupling_size_MHz": 2.69, "highest_NQR_line_MHz": 0.576}, "Cr1": {"Vzz_1e21_V_per_m2": 0.35, "asymmetry": 0.0, "isotope": "53Cr", "quadrupole_coupling_size_MHz": 1.25, "highest_NQR_line_MHz": 0.626}, "Cr2": {"Vzz_1e21_V_per_m2": -0.32, "asymmetry": 0.0, "isotope": "53Cr", "quadrupole_coupling_size_MHz": 1.15, "highest_NQR_line_MHz": 0.573}, "Ge": {"Vzz_1e21_V_per_m2": 0.88, "asymmetry": 0.0, "isotope": "73Ge", "quadrupole_coupling_size_MHz": 4.18, "highest_NQR_line_MHz": 0.696}, "S1": {"Vzz_1e21_V_per_m2": -8.5, "asymmetry": 0.39, "isotope": "33S", "quadrupole_coupling_size_MHz": 14.3, "highest_NQR_line_MHz": 7.31}, "S2": {"Vzz_1e21_V_per_m2": -6.27, "asymmetry": 0.07, "isotope": "33S", "quadrupole_coupling_size_MHz": 10.5, "highest_NQR_line_MHz": 5.27}}}, "ground_state": {"method": "r²SCAN", "program": "dft", "energy_above_hull_meV_per_atom": 116, "magnetic_order": "ferromagnetic"}, "notes_on_the_results": {"notes": ["At Cr1, Cr2, Ge, S1 and S2, a coarser mesh of k-points may change the gradient by up to a quarter, or by 0.04 × 10²¹ V/m² where it is small."]}, "run_times": {"this_property": ["r²SCAN single point with electric field gradients, 2 runs (10 atoms, spin-polarised): 32 s (10×10×10 k-mesh) and 2.5 min (13×13×13 k-mesh) on 16 vCPUs."]}}